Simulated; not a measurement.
{"formula": "TaNbGaC", "space_group": "P-6m2", "property": "orbital make-up of the electronic states", "method": {"name": "r²SCAN, with Löwdin's projections of the states", "program": "our DFT code", "known_error": "In our tests on 61 crystals, our DFT code and VASP agreed within 0.05 eV on a centre and 1 point on a share nine times in ten, but another choice of orbitals often changes a share by 10 to 60% of itself, and typically moves a centre by 0.1 eV, or by 0.3 for an early metal's d and 0.7 for a metal's p."}, "notes": ["Our DFT code projects the states on free atoms' orbitals, made orthogonal by Löwdin's method, and our own script averages over energy, so counts and shares are approximate.", "A shell's centre is the mean energy of the middle 80% of its filled states, over all its element's atoms, and its marks are the means around their 10% and 90% points. Its count includes its share of the bonds, so a formally empty shell has one too.", "Energies are from the Fermi level, and states are counted down to −17 eV. A shell may have gaps between its marks, so its centre is a mean and needn't be a level. Weight in a distant band can pull a mark far out, and the centre too.", "Densities of states are of both spins, and are converged to about 5%, except beside narrow peaks and in dips. Those at the Fermi level are averaged over about 0.1 eV, so beside a steep edge they take in its tail.", "The rest of the states lies in shells that aren't named, such as most elements' outer s, or in no orbital, as between the atoms. Most metals' empty p shells aren't projected on, so their neighbours' counts and shares take in part of that weight.", "These states are calculated without spin–orbit coupling, which would split Ta 5d."], "structure": {"cell": {"a": 3.122, "c": 13.564}, "sites": [["Ta", "2g", 0, 0, 0.3413], ["Nb", "2h", "1/3", "2/3", 0.1604], ["Ga", "1a", 0, 0, 0], ["Ga", "1d", "1/3", "2/3", 0.5], ["C", "2i", "2/3", "1/3", 0.2521]], "relaxed_in": "r²SCAN", "starting_structure": "a calculated one from the Open Quantum Materials Database"}, "values": {"filled_shells": {"Ta 5d": {"electrons_per_atom": 3.9, "centre_eV": -3.63, "lower_mark_eV": null, "upper_mark_eV": -0.8}, "Nb 4d": {"electrons_per_atom": 4.1, "centre_eV": -3.35, "lower_mark_eV": -8.0, "upper_mark_eV": -0.7}, "Ga 4s": {"electrons_per_atom": 1.1, "centre_eV": -6.71, "lower_mark_eV": -9.2, "upper_mark_eV": -3.7}, "Ga 4p": {"electrons_per_atom": 2.2, "centre_eV": -3.28, "lower_mark_eV": -7.7, "upper_mark_eV": -1.4}, "C 2p": {"electrons_per_atom": 3.2, "centre_eV": -5.08, "lower_mark_eV": -6.6, "upper_mark_eV": -3.5}}, "states_at_the_fermi_level_per_eV_per_atom": 0.4, "mean_states_per_eV_per_atom_in_ranges_from_the_fermi_level": {"−1.5 to 0 eV": 0.32, "−0.3 to 0 eV": 0.42, "0 to 0.3 eV": 0.35, "0 to 1.5 eV": 0.49}, "shares_at_the_fermi_level_percent": {"Nb 4d": 46, "Ta 5d": 39, "Ga 4p": 8, "C 2p": 4, "the rest": 3}, "states_at_the_fermi_level_per_eV_per_atom_of_its_element": {"Ta 5d": 0.62, "Nb 4d": 0.73, "Ga 4s": 0.004, "Ga 4p": 0.13, "C 2p": 0.063}}, "ground_state": {"method": "r²SCAN", "program": "our DFT code", "energy_above_hull_meV_per_atom": 9, "magnetic_order": "none"}, "notes_on_the_results": {"notes": ["Part of Ta 5d lies far down, among the s bands, which pull its lower mark down to −8.5 eV, so that isn't given as a value.", "Within 1.5 eV of the Fermi level the density of states, per eV and atom and averaged over about 0.1 eV, is highest (0.66) at +0.95 eV. Within 1.5 eV of the Fermi level it is lowest (0.22) at −0.95 eV."]}, "run_times": {"this_property": ["Our DFT code, r²SCAN single point with density of states (8 atoms, 507 k-points, 2,880-point k-mesh for the density of states): 47 s on 4 vCPUs (AMD EPYC)."]}}